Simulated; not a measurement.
{"formula": "Ga2BiSb", "space_group": "I-42d", "property": "optical response and colour of a metal", "method": {"name": "r²SCAN+rVV10", "program": "dft", "known_error": "In our tests on 21 metals, its reflectance near 633 nm missed the measured one by 4 percentage points in the median, but by 19 to 28 in copper, TiN and AuAl₂, and in an earlier test by 38 in VN."}, "notes": ["The spectrum is that of independent particles, without local fields or spin–orbit coupling. The free electrons' damping isn't calculated, but taken as 0.1 eV. The transitions between bands are smeared by 0.1 eV, and their lifetimes, which would smooth peaks and dips, are left out.", "A reflectance is a flat surface's at normal incidence, and the colour is that of its mirror reflection in daylight. They and ε are means over polarisations. The film is free-standing and has that mean ε, and the sunlight is AM1.5G. The sphere is far smaller than the wavelength, and a value for a range is a mean over photon energy. The dip is the lowest clear local minimum from 390 to 750 nm, and its place is only rough."], "caution": "Some of these results are doubtful; see the notes after them.", "structure": {"cell": {"a": 6.214, "c": 12.401}, "sites": [["Ga", "8d", 0.2604, 0.25, 0.125], ["Bi", "4a", 0, 0, 0], ["Sb", "4b", 0, 0, 0.5]], "relaxed_in": "r²SCAN+rVV10", "starting_structure": "a calculated one from the Alexandria database"}, "values": {"unscreened_plasma_energy_of_free_electrons_eV": null, "polarisation_of_plasmon_and_onset": "none, as they are those of the mean ε", "lowest_plasmon_eV": null, "interband_onset_eV": null, "reflectance_percent": {"450 nm": 40, "550 nm": 40, "633 nm": 46, "650 nm": 46}, "permittivity_at_633_nm": {"ε1": 8.8, "ε2": 17}, "dip_in_reflectance": {"wavelength_nm": 510, "reflectance_percent": 39}, "interband_ε2": {"0.5 eV": 3.7, "0.75 eV": 4.2, "1 eV": 5.5, "1.25 eV": 11, "1.5 eV": 24, "2 eV": 16, "3 eV": 16, "5 eV": 10}, "colour_CIELAB": {"L*": 70, "a*": 5, "b*": 1, "C*": 5}, "sunlight_absorbed_by_an_opaque_piece_percent": 55, "daylight_through_a_10_nm_film_percent": 32, "width_of_hyperbolic_range_eV": 0.0, "absorption_of_a_small_sphere_in_water_um2_per_um3": {"400 to 700 nm": 9.6, "700 to 1350 nm": 2.6}, "mean_interband_ε2_from_800_to_2500_nm": 9.4}, "ground_state": {"method": "r²SCAN+rVV10", "program": "dft", "energy_above_hull_meV_per_atom": 6, "magnetic_order": "none"}, "notes_on_the_results": {"notes": ["In this method it is a semimetal, whose few free carriers depend on how the Fermi level is smeared. Their plasma energy comes out about 0.2 eV, which is too rough to count as a value, and the plasmon gets none either.", "Up to 8 eV, the mean ε₂ of the transitions between bands has local peaks of 23 at 1.6 eV and 27 at 3.7 eV. It is already over 1 at 0.3 eV, the lowest energy that is looked at, so no onset is given.", "The absorption of a small sphere of it in water has no strong, clear peak between 0.5 and 5 eV, but rises to 52 μm² per μm³ by 5 eV. The sphere's plasmon needs ε₁ near −3.5 and a small ε₂.", "The remaining notes are on the crystal's structure and ground state.", "The ground state's bands, in r²SCAN+rVV10, touch or overlap only slightly, and that functional can close a real gap."]}, "run_times": {"this_property": ["r²SCAN+rVV10 single point with independent-particle optics (8 atoms, 245 k-points, 65 empty bands): 33 min on 4 vCPUs (AMD EPYC)."]}}